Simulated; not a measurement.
{"property": "core-level binding energies and their shifts (XPS)", "surface": "bare NiSi(010), in the setting Pnma, whose b is the shortest axis", "species": "ZrCl4 (zirconium tetrachloride), adsorbed whole. Its Zr is bonded to 3 Ni and 2 Si of the surface; 1 of its Cl is bonded to 2 Ni of the surface; 1 of its Cl is bonded to 1 Si of the surface; 1 of its Cl is bonded to 1 Ni of the surface. Within the slab 2 Ni–Si and 1 Si–Si bonds opened and 1 Ni–Si and 3 Si–Si bonds formed.", "structure_from": "r²SCAN+rVV10 in our DFT code relaxed it, after a search with a learned potential. It's the lowest structure found in which the adsorbate stays whole, and its reactions, which may lead lower, weren't searched for. In that functional it lies at -2.48 eV from the clean slab and the free adsorbate.", "series": ["Core levels after adsorption of compounds of Zr on bare NiSi(010), in the setting Pnma, whose b is the shortest axis, changing the ligands", "Core levels after adsorption of the compounds MCl4 on bare NiSi(010), in the setting Pnma, whose b is the shortest axis, changing the central atom M", "Core levels after adsorption of ZrCl4 on bare silicides and aluminides, changing the compound"], "slab": "The slab was cut from the bulk crystal, with 5 atomic layers. The lowest 2 are held at the bulk's places. Here its cell has 40 Ni, 40 Si, Zr and 4 Cl in all, on 1.13 nm², which makes 0.89 of the added species per nm². This five-layer slab takes a (1×2) distortion of up to 0.5 Å, which is calculated and not a measured one, and an adsorbate can change it. The clean face is metastable, as a rearranged form of a slab of 80 atoms lies about 0.1 eV lower in r²SCAN+rVV10.", "definition": "A binding energy is the energy that takes one electron out of that atom's core shell, with the other electrons relaxed and the nuclei held, as in the main line of an X-ray photoelectron spectrum (XPS). It counts from the Fermi level. For a shift from a gas, the clean face's work function is added. A shift is this line less the other, so that a positive one is a higher binding energy. Its initial-state part is the change in the depth of the shell's Kohn–Sham level without a hole, and its final-state part is the rest, which is negative where the hole is better screened. Satellites, multiplets and vibrations are left out.", "method": "Plane-wave PAW DFT in VASP 6.6.1, in r²SCAN, RPBE and PBEsol, all on that one structure, with a cutoff of 450 eV, real-space projectors, Gaussian smearing of 0.15 eV, a shifted 3×3 mesh, and the Coulomb kernel cut off across the vacuum. The PAW files are Ni, Si_GW, Zr_sv and Cl_GW. Each energy is the difference of two self-consistent total energies, with and without the hole (ΔSCF). The hole is spherical and has no spin, and the rest of the core is frozen. The runs have no spin. The electron goes to the Fermi level. Our own classical correction, for a charge and its mirror image with the calculated dipole, takes out the repulsion of the hole's periodic images. Charges are Bader's, from critic2, and count the hole's own. They're only a rough guide to a shift, since a hole makes its atom's basin swell, and the border between two atoms of one element moves easily. So a species' gain of Bader electrons overstates what the hole draws from the slab, most of all where its atom is bonded to the surface. A bond here is a distance within about 0.4 Å of the sum of two covalent radii.", "scale": "The calculation gives only differences, so each functional is made to match one measured line of each element, which no shift depends on: Zr 3d5/2 at 178.8 eV from the Fermi level in zirconium (as given by the X-Ray Data Booklet); Cl 2p3/2 at 207.39 eV in HCl gas (as given by Beach, 1985); Ni 2p3/2 at 852.8 eV from the Fermi level in NiAl (as given by Hsu et al., 1988); Si 2p3/2 at 107.1 eV in SiH4 gas (our estimate from the 107.3 eV that Ozaki et al., 2016 give for Si 2p, which we take for the doublet's centre).", "known_errors": "Our lab check was on faces of metals, clean and with atoms or small molecules. r²SCAN missed 19 measured shifts of the substrate's own top atoms by 0.07 eV on average, or 20% of their mean size (RPBE by 0.06 eV and PBEsol by 0.06 eV), and by 0.1 at most, and had the right sign in 15 of the 15 of 0.2 eV or more. It missed 34 binding energies by 0.20 eV on average, or 0.05% (RPBE by 0.26 eV and PBEsol by 0.27 eV), and by 0.7 at most. In a change of those from one species or surface to another it missed by 0.29 eV, or 23% of the changes' mean size. That met our own marks. It had no case like this one, with such a species on this sort of substrate, so these values' errors may be larger. A transition metal's own line in a compound is less sure: r²SCAN missed 6 measured shifts of Ti, Cr, Fe and Co between gases by 0.45 eV on average, or 18% (HSE06 by 0.30 eV). The scale of Zr and Ni is set in a metallic crystal, and carries over to other materials less well. On such scales r²SCAN's binding energies of gases were off from measurements by -0.1 to +0.1 eV for Sn, -1.2 to -0.3 eV for Ti, -1.1 to -0.3 eV for Cr, +0.3 to +0.4 eV for Fe and +0.2 to +0.9 eV for Co (at most 0.3%), and no other element was tested. A distance between such a line and another element's has that error too, and shifts between like compounds should be surer. On the molecules by which we chose the PAW files, r²SCAN's shifts differed on average from those of all-electron PySCF, whose whole core relaxes, by 0.05 eV for Zr (2%; 4 molecules; 0.05 eV in the final-state part alone), 0.09 eV for Cl (3%; 7 molecules; 0.03 eV in the final-state part alone), 0.08 eV for Ni (8%; 3 molecules; 0.23 eV in the final-state part alone) and 0.18 eV for Si (7%; 6 molecules; 0.11 eV in the final-state part alone). In tests on Al, Cu or Ru, a line moved by 0.02 eV on average and 0.07 at most with the holes twice as far apart, at the same coverage (6 holes, in PBEsol); by 0.01 eV on average and 0.02 at most with a finer k-mesh (6 holes, in PBEsol); by 0.04 eV on average and 0.14 at most with a cutoff of 600 eV and exact projectors (6 holes, in r²SCAN). At the top of a tall species the holes' distance moved one by 0.11 eV. No thicker slab of a metal was tested. No shift of a surface species from a free molecule was checked against measurements, and such a one also has the error of the face's vacuum level. The lines are for this coverage, and include the field of the species in the other cells. In three PBEsol tests outside metals, a quarter of the coverage moved a line by 0.14 to 0.37 eV, or 14 to 27% of the species' change to the vacuum level. A line also depends on its structure: bonds 0.02 Å shorter moved one molecule's Hf 4f by 0.22 eV.", "not_calculated": "The lines of 1 further sort of atom in or beside the species.", "substrate": {"about": "Its own lines are of a hole in a supercell of 96 atoms of the bulk crystal, at the slab's calculated lattice. The scales' crystals have lattices of their own, so even a pure metal's line can differ a little from the one that sets its scale.", "binding_energy_eV": {"Ni 2p3/2": {"r²SCAN": 853.74, "RPBE": 853.68, "PBEsol": 853.66}, "Si 2p3/2": {"r²SCAN": 99.57, "RPBE": 99.68, "PBEsol": 99.77}}, "clean_face's_work_function_eV": {"r²SCAN": 4.72, "RPBE": 4.54, "PBEsol": 4.73}, "work_function_with_the_species_in_r²SCAN_eV": 5.0}, "lines": [{"line": "Zr 3d5/2", "atom": "Zr1", "which_is": "Zr in ZrCl4, bonded to 4 Cl, and to 2 Si and 3 Ni of the surface", "atoms_like_it_with_itself": 1, "bond_lengths_ang": {"Cl": [2.4, 2.48, 2.55, 2.68], "surface Si": [2.8, 3.04], "surface Ni": [2.87, 2.94, 3.01]}, "height_over_the_clean_face's_outermost_heavy_atom_ang": 1.2, "binding_energy_eV": {"r²SCAN": 180.76, "RPBE": 180.58, "PBEsol": 180.54}, "shifts": [{"from": "free ZrCl4's Zr bonded to 4 Cl", "eV": {"r²SCAN": -3.87, "RPBE": -3.87, "PBEsol": -3.69}, "initial-state_part_in_r²SCAN_eV": -0.5, "final-state_part_in_r²SCAN_eV": -3.37}], "in_r²SCAN": {"bader_charge_without_and_with_the_hole_e": [2.05, 1.66], "species'_gain_of_bader_electrons_with_the_hole": 1.24, "correction_for_the_hole's_images_already_included_eV": 0.0}}, {"line": "Cl 2p3/2", "atom": "Cl2", "which_is": "Cl in ZrCl4, bonded to Zr, and to 2 Ni of the surface", "atoms_like_it_with_itself": 1, "bond_lengths_ang": {"Zr": [2.55], "surface Ni": [2.29, 2.31]}, "height_over_the_clean_face's_outermost_heavy_atom_ang": 1.9, "binding_energy_eV": {"r²SCAN": 199.2, "RPBE": 199.23, "PBEsol": 199.28}, "shifts": [{"from": "free ZrCl4's Cl bonded to Zr", "eV": {"r²SCAN": -2.08, "RPBE": -2.13, "PBEsol": -1.99}, "initial-state_part_in_r²SCAN_eV": 0.57, "final-state_part_in_r²SCAN_eV": -2.65}], "in_r²SCAN": {"bader_charge_without_and_with_the_hole_e": [-0.58, -0.08], "species'_gain_of_bader_electrons_with_the_hole": 0.63, "correction_for_the_hole's_images_already_included_eV": -0.01}}, {"line": "Cl 2p3/2", "atom": "Cl3", "which_is": "Cl in ZrCl4, bonded to Zr, and to Si of the surface", "atoms_like_it_with_itself": 1, "bond_lengths_ang": {"Zr": [2.68], "surface Si": [2.18]}, "height_over_the_clean_face's_outermost_heavy_atom_ang": 2.0, "binding_energy_eV": {"r²SCAN": 199.26, "RPBE": 199.24, "PBEsol": 199.28}, "shifts": [{"from": "free ZrCl4's Cl bonded to Zr", "eV": {"r²SCAN": -2.02, "RPBE": -2.12, "PBEsol": -2.0}, "initial-state_part_in_r²SCAN_eV": 0.45, "final-state_part_in_r²SCAN_eV": -2.47}], "in_r²SCAN": {"bader_charge_without_and_with_the_hole_e": [-0.73, -0.1], "species'_gain_of_bader_electrons_with_the_hole": 0.52, "correction_for_the_hole's_images_already_included_eV": -0.01}}, {"line": "Cl 2p3/2", "atom": "Cl4", "which_is": "Cl in ZrCl4, bonded to Zr, and to Ni of the surface", "atoms_like_it_with_itself": 1, "bond_lengths_ang": {"Zr": [2.48], "surface Ni": [2.33]}, "height_over_the_clean_face's_outermost_heavy_atom_ang": 2.4, "binding_energy_eV": {"r²SCAN": 198.54, "RPBE": 198.58, "PBEsol": 198.62}, "shifts": [{"from": "free ZrCl4's Cl bonded to Zr", "eV": {"r²SCAN": -2.73, "RPBE": -2.77, "PBEsol": -2.65}, "initial-state_part_in_r²SCAN_eV": -0.3, "final-state_part_in_r²SCAN_eV": -2.43}], "in_r²SCAN": {"bader_charge_without_and_with_the_hole_e": [-0.59, -0.03], "species'_gain_of_bader_electrons_with_the_hole": 0.64, "correction_for_the_hole's_images_already_included_eV": -0.02}}, {"line": "Cl 2p3/2", "atom": "Cl5", "which_is": "Cl in ZrCl4, bonded to Zr", "atoms_like_it_with_itself": 1, "bond_lengths_ang": {"Zr": [2.4]}, "height_over_the_clean_face's_outermost_heavy_atom_ang": 2.5, "binding_energy_eV": {"r²SCAN": 198.19, "RPBE": 198.2, "PBEsol": 198.24}, "shifts": [{"from": "free ZrCl4's Cl bonded to Zr", "eV": {"r²SCAN": -3.09, "RPBE": -3.16, "PBEsol": -3.03}, "initial-state_part_in_r²SCAN_eV": -0.83, "final-state_part_in_r²SCAN_eV": -2.26}], "in_r²SCAN": {"bader_charge_without_and_with_the_hole_e": [-0.64, 0.0], "species'_gain_of_bader_electrons_with_the_hole": 0.62, "correction_for_the_hole's_images_already_included_eV": -0.03}}, {"line": "Ni 2p3/2", "atom": "Ni6", "which_is": "surface Ni bonded to 4 Si, and to Cl and Zr of the species", "atoms_like_it_with_itself": 2, "bond_lengths_ang": {"Si": [2.28, 2.32, 2.43, 2.49], "species Cl": [2.29], "species Zr": [3.01]}, "height_over_the_clean_face's_outermost_heavy_atom_ang": 0.0, "binding_energy_eV": {"r²SCAN": 852.74, "RPBE": 852.73, "PBEsol": 852.75}, "shifts": [{"from": "the substrate's own line", "eV": {"r²SCAN": -1.0, "RPBE": -0.95, "PBEsol": -0.92}, "initial-state_part_in_r²SCAN_eV": -0.83, "final-state_part_in_r²SCAN_eV": -0.17}], "in_r²SCAN": {"bader_charge_without_and_with_the_hole_e": [-0.17, 0.14], "range_of_the_like_atoms'_initial-state_shifts_from_this_one_eV": [0.0, 0.13], "correction_for_the_hole's_images_already_included_eV": 0.0}}, {"line": "Si 2p3/2", "atom": "Si7", "which_is": "surface Si bonded to 4 Ni and Si, and to Cl and Zr of the species", "atoms_like_it_with_itself": 1, "bond_lengths_ang": {"Ni": [2.23, 2.32, 2.35, 2.4], "Si": [2.41], "species Cl": [2.18], "species Zr": [3.04]}, "height_over_the_clean_face's_outermost_heavy_atom_ang": 0.0, "binding_energy_eV": {"r²SCAN": 99.93, "RPBE": 99.98, "PBEsol": 100.07}, "shifts": [{"from": "the substrate's own line", "eV": {"r²SCAN": 0.36, "RPBE": 0.3, "PBEsol": 0.31}, "initial-state_part_in_r²SCAN_eV": 0.23, "final-state_part_in_r²SCAN_eV": 0.13}], "in_r²SCAN": {"bader_charge_without_and_with_the_hole_e": [0.64, -0.16], "correction_for_the_hole's_images_already_included_eV": 0.0}}, {"line": "Ni 2p3/2", "atom": "Ni8", "which_is": "surface Ni bonded to 5 Si, and to Zr of the species", "atoms_like_it_with_itself": 1, "bond_lengths_ang": {"Si": [2.29, 2.34, 2.35, 2.4, 2.47], "species Zr": [2.87]}, "height_over_the_clean_face's_outermost_heavy_atom_ang": -1.3, "binding_energy_eV": {"r²SCAN": 853.27, "RPBE": 853.21, "PBEsol": 853.21}, "shifts": [{"from": "the substrate's own line", "eV": {"r²SCAN": -0.47, "RPBE": -0.46, "PBEsol": -0.46}, "initial-state_part_in_r²SCAN_eV": -0.35, "final-state_part_in_r²SCAN_eV": -0.12}], "in_r²SCAN": {"bader_charge_without_and_with_the_hole_e": [-0.54, -0.15], "correction_for_the_hole's_images_already_included_eV": 0.0}}, {"line": "Si 2p3/2", "atom": "Si9", "which_is": "surface Si bonded to 6 Ni, and to Zr of the species", "atoms_like_it_with_itself": 1, "bond_lengths_ang": {"Ni": [2.33, 2.37, 2.37, 2.4, 2.43, 2.47], "species Zr": [2.8]}, "height_over_the_clean_face's_outermost_heavy_atom_ang": -1.4, "binding_energy_eV": {"r²SCAN": 99.4, "RPBE": 99.51, "PBEsol": 99.61}, "shifts": [{"from": "the substrate's own line", "eV": {"r²SCAN": -0.17, "RPBE": -0.16, "PBEsol": -0.15}, "initial-state_part_in_r²SCAN_eV": -0.15, "final-state_part_in_r²SCAN_eV": -0.02}], "in_r²SCAN": {"bader_charge_without_and_with_the_hole_e": [0.2, -0.51], "correction_for_the_hole's_images_already_included_eV": 0.0}}], "agreement_of_the_functionals": {"shifts_whose_sign_they_agree_on": 9, "shifts_whose_sign_they_disagree_on": 0, "their_mean_span": "0.09 eV, or 5% of the shifts' mean size"}, "clean_face's_top_atoms'_binding_energies_in_r²SCAN_eV": ["Si bonded to 4 Ni and Si, 0.0 Å deep: 98.99", "Ni bonded to 4 Si, 0.0 Å deep: 852.90", "Si bonded to 5 Ni, 0.0 Å deep: 99.49", "Ni bonded to 5 Si, 0.1 Å deep: 852.82", "Ni bonded to 6 Si, 1.4 Å deep: 853.49", "Si bonded to 6 Ni and Si, 1.7 Å deep: 99.35", "Ni bonded to 6 Si, 2.0 Å deep: 853.55"], "structure": {"about": "In Å, with z along the outward normal. The atoms with lines are numbered, and the rest of the species and the slab's nearest atoms follow.", "cell_ang": [[10.179, 0.0, 0.0], [0.0, 11.095, 0.0], [0.0, 0.0, 20.0]], "atoms": ["Zr1 0.00 0.00 0.00", "Cl2 -1.50 -1.95 0.65", "Cl3 1.82 1.78 0.82", "Cl4 1.66 -1.40 1.20", "Cl5 -1.46 1.36 1.32", "Ni6 -0.40 -2.72 -1.20", "Si7 1.32 2.46 -1.20", "Ni8 -0.26 1.34 -2.52", "Si9 0.50 -0.94 -2.59", "Ni -0.47 3.80 -1.27", "Si 1.42 -4.08 -1.30", "Si -1.97 2.87 -2.65", "Ni -3.06 -1.73 -1.03", "Si -2.04 -2.67 -2.85", "Ni 2.15 4.62 -1.42", "Ni -0.45 -1.97 -4.46", "Ni 2.08 -1.80 -1.05", "Si -1.25 0.24 -4.34", "Ni 2.20 0.70 -2.57", "Si 3.18 2.92 -2.66", "Ni 2.10 -1.29 -4.43", "Si 1.27 1.82 -4.40", "Ni -0.33 -4.17 -3.21", "Si -1.16 -5.09 -1.30", "Ni -2.89 0.73 -2.62", "Ni -0.41 3.36 -4.45", "Si 0.52 4.82 -2.95", "Si 3.01 -2.72 -2.89", "Si 1.26 -3.40 -4.67", "Si 3.83 -0.36 -1.20", "Si -4.17 0.25 -0.48", "Si -3.85 2.46 -1.08", "Si 0.56 -0.83 -6.16"]}, "run_times": ["the ground state of a slab in VASP, in PBEsol and then RPBE and then r²SCAN (85 atoms): 887 s on 16 vCPUs (AMD EPYC).", "a core hole of a slab in VASP, in PBEsol and then RPBE and then r²SCAN, 9 runs (85 atoms): 1,189 to 2,256 s each on 16 vCPUs (AMD EPYC, Intel Xeon)."]}